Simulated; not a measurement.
{"formula": "Bi2Se3", "space_group": "R-3m", "property": "a dopant's or impurity's charge states, levels and formation energy", "of": {"defect": "H on Se's site", "site": ["Se", "6c", 0, 0, 0.2143]}, "series": ["Guests on Se's site in Bi2Se3 (R-3m)", "H on Se's site in different crystals"], "results": {"r²SCAN+rVV10": {"method": {"name": "r²SCAN+rVV10 supercell at one k-point, searched from several starting structures in PBEsol, corrected for its size, and set against HSE06's band edges, with the energies of the states that are stable or nearly so from a larger supercell of 95 atoms at four k-points", "program": "VASP 6.6.1 for the supercells and the alignment of the band edges, and our DFT code for the host's permittivities, gap in HSE06 and competing phases, with our own scripts for the search, the relaxations and the size correction", "known_error": "As it's run here, 16 levels of single donors were 0.12 eV from measured ones on average, or 39% of their mean depth. It gave no value for 4 more, which may be the harder ones. For impurities of all sorts it missed our pass mark in Ge, since it lacked over a fifth of the levels and it often mistook the change from one guest to another: 29 levels were 24% of the gap off on average, and mostly too high. The tests of the method as it's run here weren't blind: the calculation, and our rules for which values count, were refined after results on those cases had been seen, though nothing was fitted to them. With earlier builds and no larger supercell, a blind test missed our pass mark on 20 donors, whose depths were 0.15 eV from measured ones on average (75% of the mean depth). Formation energies were checked only for 8 interstitial 3d metals in Si, and were 0.43 eV (16%) from measured ones on average, and mostly too low.", "formation_energies": "They are VASP's, all lowered by 0.01 eV, which is our DFT code's difference from it on single points at a charge of +1, each with its own elements. That is because VASP's PAW files here are lighter."}, "values": {"host_band_gap_in_HSE06_eV": 0.81, "stable_charges": [1, 0], "transition_levels": [{"charges": "+1/0", "rests_on": "a hydrogen-like model with r²SCAN's band mass", "above_valence_band_eV": 0.81, "below_conduction_band_eV": 0.0, "kind": "shallow donor"}], "formation_energy_with_fermi_level_at_valence_band_top_eV": {"+1": 1.43, "0": 2.24, "-1": 3.15}, "formation_energy_with_fermi_level_in_mid_gap_eV": 1.83, "growth_for_these_energies": {"favours_the_defect": "most", "chemical_potentials_from_elements_at_0_K_eV": {"H": -0.71, "Se": -0.73}, "in_equilibrium_with": ["elemental Bi", "H₂ gas at 1000 K and 1 bar"]}}, "bader_charges": {"method": "Bader's partition of r²SCAN+rVV10's density in our DFT code, on VASP's structures and spins, in units of e. They are usually much smaller than formal charges.", "by_the_cell's_charge": {"+1": {"guest": -0.37, "atom_that_it_replaces": -0.66, "nearest_neighbours": [{"element": "Bi", "count": 2, "mean_charge": 1.12, "in_the_perfect_crystal": 1.11}]}}}, "second_code": {"method": "Our DFT code repeated the stable states in r²SCAN+rVV10 as single points on VASP's structures and spins, with its own PAW files and its own energies of the elements. It then searched each for a lower electronic state, with the spin free and the atoms held. The structures, the band edges, any change in a larger supercell and any hydrogen-like estimate are taken from the first calculation, so those aren't checked.", "formation_energy_from_the_elements_in_mid_gap": {"VASP_eV": 1.86, "dft_eV": 1.85, "difference_as_percent": -0.4}, "search_by_charge": {"+1": "It found no state more than 0.05 eV lower."}}}, "HSE06": {"method": {"name": "HSE06 supercell at one k-point, with the atoms relaxed from where r²SCAN+rVV10 left them after a search in PBEsol, and also from where the other hybrid did, and corrected for its size, with r²SCAN+rVV10's changes of energy in a larger supercell of 95 atoms at four k-points", "program": "Our DFT code, after the semilocal runs in VASP 6.6.1, with our own scripts for the search, the relaxations and the size correction", "known_error": "As it's run here, 19 levels of single donors were 0.10 eV from measured ones on average, or 32% of their mean depth. It gave no value for 1 more, which may be the harder ones. For impurities of all sorts it missed our pass mark in Ge, since it lacked over a fifth of the levels and it often mistook the change from one guest to another: 30 levels were 24% of the gap off on average, and mostly too high. The tests of the method as it's run here weren't blind: the calculation, and our rules for which values count, were refined after results on those cases had been seen, though nothing was fitted to them. With an earlier build of VASP, no larger supercell and the atoms held, a blind test missed our pass mark on 20 donors, whose depths were 0.13 eV from measured ones on average (59% of the mean depth)."}, "values": {"host_band_gap_eV": 0.84, "stable_charges": [1, 0], "transition_levels": [{"charges": "+1/0", "rests_on": "a hydrogen-like model with r²SCAN's band mass", "above_valence_band_eV": 0.84, "below_conduction_band_eV": 0.0, "kind": "shallow donor"}]}}, "DD-RSH-CAM": {"method": {"name": "DD-RSH-CAM supercell at one k-point, with the atoms relaxed from where r²SCAN+rVV10 left them after a search in PBEsol, and also from where the other hybrid did, and corrected for its size, with r²SCAN+rVV10's changes of energy in a larger supercell of 95 atoms at four k-points", "program": "Our DFT code, after the semilocal runs in VASP 6.6.1, with our own scripts for the search, the relaxations and the size correction", "known_error": "As it's run here, 20 levels of single donors were 0.15 eV from measured ones on average, or 50% of their mean depth, and mostly too deep. For impurities of all sorts it missed our pass mark in Ge, since it lacked over a fifth of the levels and it often mistook the change from one guest to another: 30 levels were 23% of the gap off on average, and mostly too high. The tests of the method as it's run here weren't blind: the calculation, and our rules for which values count, were refined after results on those cases had been seen, though nothing was fitted to them. With an earlier build of VASP, no larger supercell and the atoms held, a blind test missed our pass mark on 17 donors, whose depths were 0.19 eV from measured ones on average (79% of the mean depth)."}, "values": {"host_band_gap_eV": 0.75, "stable_charges": [1, 0], "transition_levels": [{"charges": "+1/0", "rests_on": "a hydrogen-like model with r²SCAN's band mass", "above_valence_band_eV": 0.75, "below_conduction_band_eV": 0.0, "kind": "shallow donor"}]}}}, "agreement": "The functionals r²SCAN+rVV10, HSE06 and DD-RSH-CAM agree that this defect can turn positive (a donor level), and that it is stable at a charge of +1 and 0. A level counts here however deep it is, and needn't dope the crystal. The one level that can be compared is (+1/0): r²SCAN+rVV10, HSE06 and DD-RSH-CAM make it shallow by the same hydrogen-like model, and differ by under 1% of the gap. These results aren't independent: the hybrids start from r²SCAN+rVV10's structures and spins, or from each other's, and try no other charge, and r²SCAN+rVV10 takes HSE06's band edges.", "formation_energy_from_the_elements_in_mid_gap": {"about": "The guest comes from its element at 0 K, and any atom that it replaces returns to its own, so no compound limits their chemical potentials. The Fermi level is in the middle of HSE06's gap, and each method has its own lowest charge there. The elements have r²SCAN's structures and magnetic orders in each method, but for weak moments and moves worth under 0.05 eV, and any change that r²SCAN found in a larger supercell is added in each. Unless it's noted otherwise, the r²SCAN and rev-vdW-DF2 values are VASP's, shifted by our DFT code's difference from it on single points in r²SCAN. The HSE06 value comes from the same code and supercells as its levels, with no dispersion forces. The rev-vdW-DF2 value comes from single points in VASP on r²SCAN's structures and spins, at each charge within 0.5 eV of the lowest in r²SCAN. HSE06's and rev-vdW-DF2's formation energies haven't been checked against measurements.", "r²SCAN+rVV10": {"program": "VASP, shifted towards our DFT code", "charge": 1, "energy_eV": 1.85}, "HSE06": {"program": "our DFT code", "charge": 1, "energy_eV": 1.52, "by_charge_with_fermi_level_at_valence_band_top_eV": {"+1": 1.1}}, "rev-vdW-DF2": {"program": "VASP, shifted towards our DFT code", "charge": 1, "energy_eV": 1.67}, "agreement": {"on_the_sign": "they agree", "spread_eV": 0.33, "spread_as_percent_of_the_mean_size": 20}}, "explaining_quantities": {"about": "These are for the first supercell, and the charges that came out stable, except those whose energy is only an estimate. Each functional relaxes from the last one's structure, and stops once it's predicted to gain under 8 meV more (16 in r²SCAN, after its first step), so distances may be a few hundredths of an Å off its own minimum, or still the last one's. One k-point can split bonds that should be equal, by as much as 6% for a soft centre in a narrow gap, and so a splitting of that size doesn't show a real distortion. A guest's move off its site may be false too. Orbitals are Kohn–Sham ones at the supercell's one k-point, which misses the band edges, and count from that functional's own valence-band top with no correction for the cell's charge, so they aren't transition levels. The nearest atoms needn't all be bonded.", "host_band_edges_on_r²SCAN+rVV10's_structure_with_the_mean_potentials_aligned": {"r²SCAN+rVV10": {"valence_band_top_eV": 0.0, "conduction_band_bottom_eV": 0.59}, "HSE06": {"valence_band_top_eV": -0.17, "conduction_band_bottom_eV": 0.64}}, "host_static_permittivity_in_r²SCAN_principal_values": [14.5, 81.7, 81.7], "r²SCAN+rVV10": {"moments_and_shares": "within VASP's atomic spheres", "nearest_atoms_of_the_replaced_atom_Å": {"Bi": [2.84, 2.85, 2.86]}, "by_charge": {"+1": {"nearest_atoms_Å": {"Bi": [2.11, 2.34, 3.15]}, "guest_off_its_site_Å": 1.07, "largest_move_of_a_host_atom_Å": 0.16, "the_cell's_moment_μB": 0, "highest_filled_orbital": {"eV": -0.31, "percent_on_the_guest": 0}, "lowest_empty_orbital": {"eV": 1.09, "percent_on_the_guest": 0}}}}, "HSE06": {"moments_and_shares": "Hirshfeld's and Voronoi's, in our DFT code", "nearest_atoms_of_the_replaced_atom_Å": {"Bi": [2.84, 2.84, 2.85]}, "by_charge": {"+1": {"nearest_atoms_Å": {"Bi": [1.9, 3.02, 3.11]}, "guest_off_its_site_Å": 0.95, "largest_move_of_a_host_atom_Å": 0.18, "the_cell's_moment_μB": 0, "highest_filled_orbital": {"eV": -0.3, "percent_on_the_guest": 1}, "lowest_empty_orbital": {"eV": 1.42, "percent_on_the_guest": 1}}}}, "DD-RSH-CAM": {"moments_and_shares": "Hirshfeld's and Voronoi's, in our DFT code", "nearest_atoms_of_the_replaced_atom_Å": {"Bi": [2.84, 2.84, 2.85]}, "by_charge": {"+1": {"nearest_atoms_Å": {"Bi": [1.89, 3.02, 3.08]}, "guest_off_its_site_Å": 0.96, "largest_move_of_a_host_atom_Å": 0.19, "the_cell's_moment_μB": 0, "highest_filled_orbital": {"eV": -0.34, "percent_on_the_guest": 1}, "lowest_empty_orbital": {"eV": 1.32, "percent_on_the_guest": 1}}}}}, "structure": {"host": {"relaxed_in": "r²SCAN+rVV10", "relaxed_by": "our DFT code", "cell": {"a": 4.145, "c": 29.28}, "sites": [["Bi", "6c", 0, 0, 0.3994], ["Se", "3a", 0, 0, 0], ["Se", "6c", 0, 0, 0.2143]], "starting_structure": "a measured one from the Crystallography Open Database"}, "defect_in_r²SCAN+rVV10": {"supercell_vectors_Å": [[-10.362, 3.589, 0.0], [-4.145, -4.786, -9.76], [-6.217, -5.982, 9.76]], "the_16_nearest_atoms_from_the_guest_by_charge_Å": {"+1": [["Bi", 0.36, 1.95, 0.71], ["Bi", -1.66, -1.49, 0.71], ["Bi", 2.6, -1.63, 0.73], ["Se", -1.68, 0.84, 2.6], ["Se", 2.48, 0.82, 2.58], ["Se", -1.63, 3.2, -0.92], ["Se", 0.42, -2.75, 2.58], ["Se", -3.69, -0.37, -0.91], ["Se", 2.45, 3.15, -0.9], ["Se", -1.59, 0.84, -3.7], ["Bi", -3.7, 2.06, 0.61], ["Se", -1.63, -3.9, -0.91], ["Se", 2.48, 0.83, -3.71], ["Bi", 0.45, -0.35, 4.52], ["Se", 0.44, -2.71, -3.69], ["Se", 4.57, -0.38, -0.91]]}}}, "notes": {"on all the methods": ["Charges from +1 to −1 were calculated, in a supercell of 50 atoms whose images lie 11.0 Å apart. There, at one mean-value k-point, away from Γ, VASP relaxed 44 defect structures with PBEsol, and then, with r²SCAN+rVV10, the best at each charge that the defect held. A relaxation stops, often at its first step in the second functional, once it is predicted to gain under 4 meV more in the first or 8 meV in the second (16 after its first step), and that gain is counted. One that runs out of steps may have up to 50 meV left. The size correction (after Kumagai and Oba) uses a static permittivity of 15 to 82 by axis. Of the structures in PBEsol, 16 began from random distortions on the reported site, at charges of +1 and −1, and one of these came to no usable end. Where PBEsol left other forms near the best there, the lowest few were relaxed in r²SCAN+rVV10 too. Last, one in PBEsol began from the best structure of a nearby charge. That stage, with its finds carried to nearby charges, lowered the first supercell's own state by 0.05 eV at −1. Since the first supercell's size can decide between close structures, three more of them, at a charge of +1, were relaxed in r²SCAN+rVV10 in a larger one too. No clearly lower state came of that. Each of two sites of Se had its own search through the charges. The numbers here are for the site Se2, on which the defect costs least in r²SCAN+rVV10, to within 0.05 eV, at a charge of +1.", "The levels on the other site are only for information, and are from r²SCAN+rVV10's energies in the first supercell, counted from HSE06's valence-band top. On Se1 it costs 0.33 eV more in mid-gap, and has (+1/0) shallow, under 0.01 eV from the conduction-band bottom by a hydrogen-like model.", "Only the nearest neighbours are listed, so longer bonds may be left out.", "An element's sites are numbered in the order in which the structure lists them.", "Every value leaves out spin–orbit coupling, which in r²SCAN+rVV10 narrows the host's gap by 0.55 eV (91%).", "The host was relaxed with its symmetry kept. On a coarser k-mesh that both codes took, VASP's gap with the supercell's PAW files differs from our DFT code's in HSE06 by +0.001 eV (+0.1%), and in DD-RSH-CAM by +0.022 eV (+3.0%).", "DD-RSH-CAM's share of exact exchange comes from the electronic permittivity in r²SCAN, and wasn't made self-consistent. Fitted to the screening in the random-phase approximation on r²SCAN's bands, its inverse range is 1.19 Å⁻¹.", "Spin–orbit coupling closes the host's gap in r²SCAN, or nearly does, and may invert its bands, so that gap's change may understate how far the edges move.", "The search can still miss a lower structure. In 91 settled defects of a random sample, twelve further random starting structures at each charge that they held lowered the least energy at some Fermi level by over 0.1 eV in 11, in r²SCAN's first supercell. The median of those falls was 0.4 eV (17% of the gap), and the largest 1.9 eV. Counting unstable charges too, 27 of 424 states fell by over 0.1 eV. This record's values include no such further random structures.", "At a charge of −1, the stage with random starts replaced the search's earlier state, for a gain of under 0.5 eV. That earlier state didn't go on to any larger supercell or hybrid, where it could be the lower. ", "To scale any error here, 0.1 eV is 12% of this crystal's gap in HSE06. The tests and other runs of ours that the methods' notes cite mostly used earlier builds of the programs."], "on r²SCAN+rVV10": ["Aligned by the mean electrostatic potential, HSE06's valence-band top lies 0.17 eV below r²SCAN+rVV10's, and its conduction-band bottom 0.05 eV above r²SCAN+rVV10's, whose gap is 0.59 eV with the supercell's settings. Unless it is said below, a deep level stays put while those edges move, so its depth changes by that edge's shift.", "With r²SCAN+rVV10, VASP also relaxed the states that are stable or nearly so in a larger supercell, of 95 atoms whose images lie 14.3 Å apart, and corrected them likewise. That changed their energies by +0.15 eV at +1 and +0.07 eV at −1. In that cell they and the perfect crystal were last relaxed with four k-points in place of one, which by itself changed their energies by up to 0.14 eV. The results include those changes, while the structures are the first cell's. Any other charge takes the change of the nearest one that was repeated. Counting from the valence-band top, the first cell alone gave (+1/0) shallow, under 0.01 eV from the conduction-band bottom by a hydrogen-like model. A still larger cell might move the formation energy by up to as much again, either way.", "The level (+1/0) is shallow: no deeper state of its electron was found by a search that began in PBEsol, and a hydrogen-like model with a calculated band mass of 0.17 free-electron masses binds it by under 0.01 eV. No negative state was found to be stable in the gap (though the crossing (+1/−1) lies only 0.05 eV inside the conduction band).", "At a charge of +1, it has 2 Bi at 2.11 to 2.34 Å, where Se had 3 Bi at 2.85 Å (of which 1 Bi is now 3.15 Å away), and lies 1.1 Å off the site.", "At a charge of −1 it or the atoms near it can rearrange, but the best such structure that was found misses being stable by 0.10 eV where it comes nearest: it has 1 Bi at 1.84 Å, where Se had 3 Bi at 2.85 Å (of which 2 Bi are now 3.55 to 3.66 Å away), and lies 1.3 Å off the site.", "H₂ is taken as no richer than at 1000 K and 1 bar, and all else is at 0 K.", "The chemical potentials rest on energies at 0 K in r²SCAN+rVV10, by our DFT code, of the elements, the host and any competing phases, each relaxed within its symmetry and searched for lower magnetic states in small cells. Those phases were picked from lists of known and predicted crystals by earlier calculations and learned potentials' estimates, so one may have been missed. Unmeasured cells that seem to be only the host with a little of the guest weren't counted."], "on HSE06": ["Our DFT code then relaxed the perfect cell and four of the defect's structures in HSE06, on the same lattice but without dispersion forces. The perfect cell's atoms moved by up to 0.03 Å, which gained 0.04 eV, and the defect's structures were given the same moves beforehand. The valence-band top and the gap of 0.84 eV are HSE06's by our DFT code for the crystal's own cell, whose atoms were relaxed likewise, but on a k-mesh and with its symmetry kept. That widened the gap by 0.03 eV.", "At each structure's end our DFT code searched for a lower electronic state, with the net spin free. The atoms were held in that search, so it can miss a state that is lower only once they have moved. For the states that count it found none more than 0.03 eV lower.", "At a charge of +1 the defect was also relaxed from the structure and spin that it has in DD-RSH-CAM, which gave no clearly lower state that it holds tightly.", "With r²SCAN+rVV10, VASP also relaxed the states that are stable or nearly so in a larger supercell, of 95 atoms whose images lie 14.3 Å apart, and corrected them likewise. That changed their energies by +0.15 eV at +1 and +0.07 eV at −1. In that cell they and the perfect crystal were last relaxed with four k-points in place of one, which by itself changed their energies by up to 0.14 eV. HSE06 wasn't run in that cell, and its energies at those charges are given the same changes. Any other charge takes the change of the nearest one that was repeated.", "As the Fermi level rises through the gap, the defect's charge goes from +1 to 0. (+1/0) is shallow: no deeper state of its electron was found, and a hydrogen-like model with a calculated band mass of 0.17 free-electron masses binds it by under 0.01 eV. No negative state was found to be stable in the gap (though the crossing (+1/−1) lies only 0.15 eV inside the conduction band).", "Counting from the valence-band top, the study from r²SCAN+rVV10's energies, in HSE06's gap of 0.81 eV on r²SCAN's structure, has (+1/0) shallow, under 0.01 eV from the conduction-band bottom by a hydrogen-like model.", "At a charge of +1, it has 2 Bi at 1.90 to 3.02 Å, where Se had 3 Bi at 2.84 Å (of which 1 Bi is now 3.11 Å away), and lies 0.9 Å off the site.", "At a charge of −1 it can rearrange, but the best such structure that was found misses being stable by 0.31 eV where it comes nearest: it has 1 Bi at 1.81 Å, where Se had 3 Bi at 2.84 Å (of which 2 Bi are now 3.62 to 3.72 Å away), and lies 1.4 Å off the site.", "In HSE06 some of the charge is in a band at a charge of 0, so that state is left out.", "The defect's own relaxation in HSE06 gained 0.10 eV at +1 and 0.01 eV at −1.", "These further numbers aren't settled. A state at a charge of 0 isn't counted, since some of the charge is in a band. If it is counted, then by HSE06's own states, at +1, 0 and −1, (+1/0) lies 0.34 eV inside the conduction band. The energy of so spread an electron depends on the cell. At its one k-point, the perfect crystal's lowest empty level lies 0.55 eV above the conduction-band bottom, and the electron gains up to 0.09 eV by exchange with itself.", "A shallow level's depth isn't the hybrid's own, since the model takes the mass and permittivity that the study in r²SCAN used."], "on DD-RSH-CAM": ["Our DFT code then relaxed the perfect cell and four of the defect's structures in DD-RSH-CAM, on the same lattice but without dispersion forces. The perfect cell's atoms moved by up to 0.01 Å, which gained 0.01 eV, and the defect's structures were given the same moves beforehand. The valence-band top and the gap of 0.75 eV are DD-RSH-CAM's by our DFT code for the crystal's own cell, whose atoms were relaxed likewise, but on a k-mesh and with its symmetry kept. That widened the gap by 0.02 eV. DD-RSH-CAM's share of exact exchange falls from 100% at short range to 6% at long range, which is the inverse of the crystal's electronic permittivity, and is half way between at 0.4 Å.", "At each structure's end our DFT code searched for a lower electronic state, with the net spin free. The atoms were held in that search, so it can miss a state that is lower only once they have moved. For the states that count it found none more than 0.03 eV lower.", "At a charge of +1 the defect was also relaxed from the structure and spin that it has in HSE06, which gave the state that counts, whose gain on relaxing is from there.", "With r²SCAN+rVV10, VASP also relaxed the states that are stable or nearly so in a larger supercell, of 95 atoms whose images lie 14.3 Å apart, and corrected them likewise. That changed their energies by +0.15 eV at +1 and +0.07 eV at −1. In that cell they and the perfect crystal were last relaxed with four k-points in place of one, which by itself changed their energies by up to 0.14 eV. DD-RSH-CAM wasn't run in that cell, and its energies at those charges are given the same changes. Any other charge takes the change of the nearest one that was repeated.", "As the Fermi level rises through the gap, the defect's charge goes from +1 to 0. (+1/0) is shallow: no deeper state of its electron was found, and a hydrogen-like model with a calculated band mass of 0.17 free-electron masses binds it by under 0.01 eV. No negative state was found to be stable in the gap (though the crossing (+1/−1) lies only 0.12 eV inside the conduction band).", "Counting from the valence-band top, the study from r²SCAN+rVV10's energies, in HSE06's gap of 0.8 eV, has (+1/0) shallow, under 0.01 eV from the conduction-band bottom by a hydrogen-like model.", "At a charge of +1, it has 2 Bi at 1.89 to 3.02 Å, where Se had 3 Bi at 2.85 Å (of which 1 Bi is now 3.08 Å away), and lies 1.0 Å off the site.", "At a charge of −1 it can rearrange, but the best such structure that was found misses being stable by 0.25 eV where it comes nearest: it has 1 Bi at 1.82 Å, where Se had 3 Bi at 2.85 Å (of which 2 Bi are now 3.70 to 3.78 Å away), and lies 1.4 Å off the site.", "In DD-RSH-CAM some of the charge is in a band at a charge of 0, so that state is left out.", "The defect's own relaxation in DD-RSH-CAM gained 0.01 eV at +1 and 0.03 eV at −1.", "These further numbers aren't settled. A state at a charge of 0 isn't counted, since some of the charge is in a band. If it is counted, then by DD-RSH-CAM's own states, at +1, 0 and −1, (+1/0) lies 0.29 eV inside the conduction band. The energy of so spread an electron depends on the cell. At its one k-point, the perfect crystal's lowest empty level lies 0.55 eV above the conduction-band bottom, and the electron gains up to 0.11 eV by exchange with itself.", "A shallow level's depth isn't the hybrid's own, since the model takes the mass and permittivity that the study in r²SCAN used."]}, "run_times": ["HSE06 single point, with a search for lower states, in our DFT code (50 atoms): 1,389 s on 8 vCPUs (Intel Xeon).", "HSE06 relaxation, with a search for lower states, in our DFT code, 5 runs (50 atoms): 430 to 2,833 s each on 8 vCPUs (AMD EPYC, Intel Xeon).", "HSE06 band edges of the host in our DFT code, 2 runs (5 atoms): 18 to 38 s each on 16 vCPUs (AMD EPYC, Intel Xeon).", "HSE06 relaxation of the host's own cell in our DFT code (5 atoms): 45 s on 8 vCPUs (Intel Xeon).", "DD-RSH-CAM single point, with a search for lower states, in our DFT code (50 atoms): 1,011 s on 8 vCPUs (Intel Xeon).", "DD-RSH-CAM relaxation, with a search for lower states, in our DFT code, 5 runs (50 atoms): 1,335 to 2,254 s each on 8 vCPUs (AMD EPYC, Intel Xeon).", "DD-RSH-CAM band edges of the host in our DFT code, 2 runs (5 atoms): 23 to 24 s each on 16 vCPUs (AMD EPYC).", "DD-RSH-CAM relaxation of the host's own cell in our DFT code (5 atoms): 32 s on 8 vCPUs (AMD EPYC).", "HSE06 single point of a reference in our DFT code, 2 runs (2 to 3 atoms): 5 to 26 s each on 8 vCPUs (AMD EPYC).", "r²SCAN+rVV10 single point, with a search for lower states, in our DFT code, 2 runs (50 atoms): 54 to 74 s each on 8 vCPUs (AMD EPYC).", "r²SCAN+rVV10 single point of a reference in our DFT code, 2 runs (2 to 3 atoms): 4 to 6 s each on 8 vCPUs (AMD EPYC, Intel Xeon)."]}